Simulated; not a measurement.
{"formula": "Ca2NF", "space_group": "R-3m", "property": "relaxed structure and formation energy", "method": {"name": "r²SCAN", "program": "dft", "known_error": "On compounds other than oxides and halides in our tests, it missed measured formation enthalpies by 0.06 eV per atom and volumes by 1.6% on average. Its competing phases and elements may have used any of our builds. Put on one zero, their energies agreed within 0.13 meV per atom in nine of ten, but about one magnetic run in fifty ended in another state."}, "notes": ["A learned potential took the relaxation's first steps, and DFT finished it. No distortion of lower symmetry was looked for, except any that an order of spins or orbitals brings, so the crystal may be unstable against one.", "The hull is built from a list of measured and predicted phases of these elements, in the same method. Most of those were relaxed by a learned potential and then loosely by DFT, which in a few left the potential's cell as it was.", "The formation energy is relative to fcc Ca, N₂ molecules and F₂ molecules.", "The relaxed crystal is itself among the listed phases, one from the Materials Project.", "The gap in r²SCAN is typically 20 to 30% too narrow, by our tests."], "structure": {"cell": {"a": 3.519, "c": 17.109}, "sites": [["Ca", "6c", 0, 0, 0.2603], ["N", "3a", 0, 0, 0], ["F", "3b", 0, 0, 0.5]], "relaxed_in": "r²SCAN", "before_relaxation": {"source": "a calculated one from the Materials Project", "space_group": "R-3m", "cell": {"a": 3.543, "c": 17.465}, "sites": [["Ca", "6c", 0, 0, 0.2614], ["N", "3a", 0, 0, 0], ["F", "3b", 0, 0, 0.5]]}}, "values": {"formation_energy_eV_per_atom": -2.264, "energy_above_hull_meV_per_atom": 0, "cohesive_energy_eV_per_atom": 4.72, "band_gap_eV": 2.47, "gap_is_direct": true, "least_direct_gap_eV": 2.47, "density_g_per_cm3": 3.07, "volume_Å3_per_atom": 15.29, "magnetic_order": "none", "dimensions_of_bonding": 3, "is_polar": false, "nearest_neighbours_Å": {"Ca–N": 2.38, "Ca–F": 2.59}, "neighbours": {"Ca": "3 N at 2.38 Å and 3 F at 2.59 Å [CaN₃F₃ octahedron, angles 86 to 95°]", "N": "6 Ca at 2.38 Å", "F": "6 Ca at 2.59 Å"}, "shortest_distances_of_other_pairs_Å": {"Ca–Ca": 3.22}, "lowest_mixture_of_other_formulas": [{"formula": "Ca3NF3", "space_group": "Pm-3m", "share_of_atoms": 0.583, "formation_energy_eV_per_atom": -3.081, "structure_is_by_analogy": true}, {"formula": "Ca3N2", "space_group": "Ia-3", "share_of_atoms": 0.417, "formation_energy_eV_per_atom": -0.953, "structure_is_from": "the Materials Project"}], "energy_above_that_mixture_meV_per_atom": -70}, "notes_on_the_results": {"notes": ["Through its 3 N and 3 F, Ca shares edges with 12 Ca, and corners with 6 Ca (Ca–N/F–Ca 180°).", "Another structure of this formula, one from the Materials Project in space group I4_1/amd, lies 1 meV per atom below the crystal, which counts as a tie, and has nearly the same volume.", "No moments survive from a start with parallel spins.", "The band gap is direct, at Γ."]}, "run_times": {"relaxation_and_ground_state": ["The learned potential PET-MAD, first guess at the structure, which DFT may not use (4 atoms): 8 s on 4 vCPUs (AMD EPYC).", "r²SCAN single point, 2 runs (4 atoms): 3 s (196 k-points, spin-polarised) and 4 s (784 k-points) on 4 vCPUs.", "r²SCAN relaxation (4 atoms, 196 k-points, 6 steps): 4 s on 4 vCPUs (AMD EPYC 9R45).", "r²SCAN single point with band energies, 2 runs (4 atoms, 196 k-points): 4 s (bands at 98 k-points) and 4 s (bands at 14 k-points) on 4 vCPUs.", "Together these used 1.8 vCPU-minutes."]}}